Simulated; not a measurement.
{"formula": "SrCu2O3", "space_group": "Cmmm", "property": "vacancy", "of": {"defect": "Cu vacancy", "charge": 0}, "method": {"name": "r²SCAN supercell, relaxed in a fixed cell", "program": "dft", "known_error": "In 25 pure metals the vacancy's energy was 0.3 eV from the measured one on average and up to 1.1 eV off, and five vacancies other than O's in compounds with a gap were 0.2 to 1.1 eV too low; no alloy or metallic compound was checked, and of magnetic compounds only two oxides, whose O vacancies were 0.3 and 0.9 eV too high."}, "notes": ["Those differ slightly, which adds to the error of any difference between the runs, and can by itself fail a check.", "It is in an antiferromagnetic supercell of 96 atoms that repeats every 10.8 Å.", "In the compound the chemical potential of Cu is at most its element's, and wherever it is lower, the vacancy costs less by as much.", "Only the neutral defect was calculated, though in a crystal with a gap a charged one may cost less.", "The remaining notes are on the crystal's structure and ground state.", "The measured crystal that matches it was made under high pressure, and may be only metastable at normal pressure.", "r²SCAN can choose the wrong magnetic order, or give one to a crystal that really has none."], "caution": "Some of these results are doubtful; see the notes after them.", "structure": {"cell": {"a": 3.92, "b": 11.526, "c": 3.504}, "sites": [["Sr", "2a", 0, 0, 0], ["Cu", "4j", 0, 0.3347, 0.5], ["O", "2c", 0.5, 0, 0.5], ["O", "4j", 0, 0.1703, 0.5]], "relaxed_in": "r²SCAN", "starting_structure": "a measured one from the Crystallography Open Database"}, "values": {"formation_energy_with_its_atom_put_in_its_element_eV": 2.01, "the_same_with_no_atom_moved_eV": 3.22, "element_as": "fcc Cu (space group Fm-3m)", "change_of_net_moment_muB": 1.0}, "ground_state": {"method": "r²SCAN", "program": "dft", "energy_above_hull_meV_per_atom": 8, "magnetic_order": "antiferromagnetic"}, "notes_on_the_results": {"notes": ["Relaxing moves the nearest atoms: 4 O by 0.18 Å outwards on average.", "The crystal's gap in r²SCAN is 1.02 eV, and the vacancy leaves 4.0 empty states in it, about 0.5 eV above the valence band (from 0.2 to 0.7 eV in this cell).", "Many real oxides, nitrides and halides trap a hole on one or two anions beside a cation's vacancy, and a functional without exact exchange tends to spread it. So such a vacancy's empty levels may lie much deeper in the gap, and nothing here shows that it is a shallow acceptor.", "A learned potential (PET-OMat) gave DFT its first guess. It also pushed the atoms around this vacancy to look for other minima, and the lowest that it reached in that way led DFT to a higher form. Four further starting structures for DFT had a new bond between two of the vacancy's anions. Those gave no clearly lower form. Also relaxed: the same site from a starting structure with bonded anions, 0.12 eV higher (its largest move is O's 0.22 Å); the same site from a pushed guess, 0.57 eV higher (its largest move is Cu's 1.38 Å and its shortest new contact is Cu–O at 3.16 Å); the same site from a starting structure with bonded anions, 2.02 eV higher (its largest move is O's 1.29 Å and its shortest new contact is O–O at 1.46 Å).", "The remaining notes are on the crystal's structure and ground state.", "Without a U, the gap in r²SCAN of a compound with moments on an open d shell can be several times too narrow."]}, "run_times": {"this_property": ["The learned potential PET-OMat, relaxations of a supercell with a vacancy (95 atoms, 1 defect position): 35 s on 16 vCPUs (Intel Xeon).", "r²SCAN relaxation in a fixed cell, 7 runs (9 k-points, spin-polarised): from 2.4 min (95 atoms, 6 steps) to 6.3 min (95 atoms, 15 steps) on 16 vCPUs (AMD EPYC), summing to 28 min.", "r²SCAN single point, 8 runs (95 atoms, spin-polarised): from 86 s (9 k-points) to 1.9 min (12 k-points) on 16 vCPUs (AMD EPYC), summing to 14 min.", "r²SCAN single point, 2 runs (12 atoms, spin-polarised): 10 s (72 k-points) and 12 s (96 k-points) on 4 vCPUs (AMD EPYC).", "r²SCAN single point, 3 runs (95 atoms, 9 k-points, spin-polarised): 6.0 to 6.8 min each on 16 vCPUs (AMD EPYC), summing to 19 min.", "Together these used 17 vCPU-hours.", "Its runs, timed or not, include those on the perfect crystal, but not any shared ones behind its element's energy."]}}